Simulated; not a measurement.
{"formula": "LaCu4Ag", "space_group": "F-43m", "property": "Bader charges", "method": {"name": "r²SCAN, with Bader's analysis of the density", "program": "our DFT code", "known_error": "In our tests on over 100 crystals, our DFT code's and VASP's mean charges of an element differed by 0.01 e in the median, and by about 0.3 e at most, in perchlorates, where our DFT code's match a calculation with all the electrons."}, "notes": ["A Bader charge is not an oxidation state: in a salt it's usually smaller, and in an alloy it also counts how the atoms share the space.", "Our own script averages the atoms' charges, and gives any maximum of the density on a bond between two like atoms of a non-metal or metalloid to those atoms.", "Electrons between the atoms, as in an electride, count as an atom's unless the density has a maximum there."], "values": {"mean_charges_e": {"La": 1.39, "Cu": -0.25, "Ag": -0.37}, "mean_basin_volumes_Å3": {"La": 19.4, "Cu": 14.2, "Ag": 19.5}}, "structure": {"cell": {"a": 7.257}, "sites": [["La", "4a", 0, 0, 0], ["Cu", "16e", 0.6226, 0.6226, 0.6226], ["Ag", "4c", 0.25, 0.25, 0.25]], "relaxed_in": "r²SCAN", "starting_structure": "a calculated one from the Alexandria database"}, "ground_state": {"method": "r²SCAN", "program": "our DFT code", "energy_above_hull_meV_per_atom": 9, "magnetic_order": "none"}, "run_times": {"this_property": ["Our DFT code, r²SCAN single point with Bader charges (6 atoms, 1,024 k-points): 12 s on 4 vCPUs (AMD EPYC)."]}}